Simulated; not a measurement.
{"property": "formation energy and charge levels of a defect in a 2D semiconductor or insulator", "host": "monolayer WS₂ (2H) under 4% biaxial tension", "formula": "WS2", "defect": "H on a site of S", "symbol": "H_S", "series": ["Atoms on a site of S, in monolayer WS₂ under 4% biaxial tension, with what is put in changing", "H_S in monolayer WS₂, with the biaxial strain changing"], "method": "Plane-wave PAW DFT in our DFT code, on a free-standing monolayer that repeats only in its plane, with no symmetry and no vibrations. r²SCAN+rVV10 made 76 rough relaxations in a cell of 48 sites at one k-point, from different sites, remade bonds, random moves and net spins, and from the lowest neutral shapes among 120 relaxations in a learned potential. The search had no starts from the learned potential PET-MAD. In 3,051 other cases its starts gave a neutral form over 0.1 eV (4% of a typical gap) below the other first starts' in 1.0%, and such a form of another defect in 2.4%. That test covered only neutral states. r²SCAN+rVV10 relaxed the lowest few at each charge in the main cell of 108 sites at Γ, and HSE06, which has no dispersion here, relaxed the lowest few of those, and each charge's shape at the next. r²SCAN+rVV10 also tried HSE06's lowest. rev-vdW-DF2 relaxed only r²SCAN+rVV10's lowest, or failing that HSE06's. Each of these three functionals has its own lattice, which is strained and held. Forces were brought under 0.025 eV/Å. The charges from −2 to +2 were tried. The screened hybrid is a single point on HSE06's structure. It is r²SCAN with a share of exact exchange that follows the sheet's calculated screening, from 6% at short range to 100% at long range. Spin–orbit coupling is only in the values that name it, which are single points with any moment along the normal. Each listed charge's lowest state in the main cell was tested by our DFT code's search for lower electronic states. A charged cell is corrected to a lone defect by our own form of the dielectric-slab correction (after Komsa and others, Phys. Rev. X 4, 031044), with r²SCAN+rVV10's static polarisabilities and the far atoms' potentials.", "lab_check_and_known_error": "This kind missed its lab check for levels, sites and ionisation energies, and passed it for the type of doping. The levels were measured by tunnelling in Mo and W dichalcogenides on substrates, while these sheets are free, and are themselves uncertain by 0.1 to 0.35 eV. With spin–orbit shifts added, HSE06's one-electron levels missed 21 measured depths by 0.30 eV on average (14% of the gap, against a mark of 10%), mostly by being shallower, and ordered 87% of clearly different pairs rightly. Its charge transition levels missed 12 by 0.29 eV (15%), the screened hybrid's by 0.27 (14%), and both ordered only 55% rightly. HSE06 had the measured type of doping in 24 of 26 cases, and the site, shape or spin in 10 of 14, some of them measured on thicker crystals, and two hosts' ionisation energies missed by 3% on average. Before doubtful measurements were set aside those were 25 of 29, 10 of 15 and, for three hosts, 6%. No formation energy was checked against a measurement. In r²SCAN+rVV10, and mostly in Mo and W dichalcogenides, a cell about twice as large moved formation energies and levels by 0.02 eV on average (under 1% of the mean energy or gap), though a shallow carrier's can move by 0.2. In that functional VASP repeated 49 formation energies to 0.02 eV on average (0.7% of their mean size), and 99 levels to under 0.01 eV (0.3% of the gap). In 59 cases from across this kind, a search with three times the starts found an HSE06 state that was over 0.1 eV lower (4% of a typical gap) at 10 of 195 charges, by up to 0.85 eV, though at none in a Mo or W dichalcogenide.", "definitions": "A defect counts as named while its guests stay near their sites and no other atom leaves its own by most of a bond. Other defects of the same atoms, such as swaps, weren't searched in full. Charge transition levels are thermodynamic, between the lowest shapes and spins found at each charge, and include the weakly screened energy of charging a sheet in vacuum. Of the band gaps, only the screened hybrid's and G₀W₀'s have that energy too, so a level just beyond another method's edge (a negative depth) can be inside a free sheet's gap. The screened hybrid's depths can be a few tenths of an eV too large, as its gap is mostly wider than G₀W₀'s and lacks spin–orbit coupling. A substrate or a dielectric would narrow the gap, and make donors and acceptors shallower. A carrier spreads over the cell if its mean weight on the outer half of the atoms is over 60% of that on all. A charge that is only such a carrier isn't counted, and a method that doesn't hold a charge has no value for its levels. A defect that is positive at mid-gap acts as a donor, and one that is negative as an acceptor, while a neutral one may still be a deep trap. There two charges are given where a level lies within 0.1 eV, and a neutral defect's spread carrier counts as given up. The screening length is 2π times the in-plane polarisability. One-electron levels are Kohn–Sham eigenvalues above that method's valence band, aligned by the far atoms with no charge correction. They're among the ten bands on either side of the last filled one, less those that spread over the cell. Without spin or spin–orbit coupling each holds two electrons. HSE06's solid reservoirs have r²SCAN+rVV10's cells, which are scaled to its own minimum unless they hold layers, chains or molecules. In a limit that is rich in one of the host's elements, the monolayer sets the other's, and no further compound is considered. A method in which the monolayer is unstable against its elements has no such limits. Heights count from the bent sheet, and nearest atoms are in Å from the defect's middle, with z along the normal. Moments are Hirshfeld's. A small v is a vacancy.", "notes": ["At the charge +2, r²SCAN+rVV10 didn't hold a further hole at the defect.", "At the charge -2, HSE06 didn't hold a further electron at the defect.", "In HSE06 the charge +1 is stable over less than 0.15 eV, which is within the method's error.", "In HSE06 the charge -1 is stable over less than 0.15 eV, which is within the method's error."], "host_values": {"lattice_constants_Å": {"HSE06": [3.285], "r²SCAN+rVV10": [3.297], "rev-vdW-DF2": [3.3]}, "bonds_in_HSE06_Å": {"W–S": [2.43]}, "band_gap_eV": {"HSE06": 1.38, "screened hybrid": 1.91, "r²SCAN+rVV10": 1.02, "rev-vdW-DF2": 1.01, "r²SCAN+rVV10 with spin–orbit coupling": 0.99}, "valence_band_from_the_vacuum_eV": {"HSE06": -5.89, "screened hybrid": -6.17, "r²SCAN+rVV10": -5.69, "rev-vdW-DF2": -5.74, "r²SCAN+rVV10 with spin–orbit coupling": -5.67}, "static_screening_length_in_r²SCAN+rVV10_Å": 41.2, "formation_energy_eV_per_formula_unit": {"HSE06": -2.58, "r²SCAN+rVV10": -2.39, "rev-vdW-DF2": -2.34}}, "formation_energy_when_neutral_eV": {"from H₂ gas and α-S": {"HSE06": 3.23, "r²SCAN+rVV10": 3.27, "rev-vdW-DF2": 3.24}, "on the two limits": "They are lower bounds, since a guest's own compounds with the host's elements may form first, which can raise them by several eV.", "W-rich, with H from H₂ gas": {"HSE06": 1.94, "r²SCAN+rVV10": 2.07, "rev-vdW-DF2": 2.07}, "S-rich, with H from H₂ gas": {"HSE06": 3.23, "r²SCAN+rVV10": 3.27, "rev-vdW-DF2": 3.24}}, "charge_with_the_Fermi_level_at_mid_gap": {"HSE06": "0", "screened hybrid": "0", "r²SCAN+rVV10": "0", "rev-vdW-DF2": "0"}, "charges_stable_within_the_gap": {"HSE06": [1, 0, -1], "screened hybrid": [1, 0, -1]}, "charge_transition_levels": [{"transition": "(+1/0)", "from_the_vacuum_eV": {"HSE06": -5.75, "screened hybrid": -5.74, "r²SCAN+rVV10": -5.72, "rev-vdW-DF2": -5.69, "r²SCAN+rVV10 with spin–orbit coupling": -5.7}, "above_the_valence_band_eV": {"HSE06": 0.13, "screened hybrid": 0.43, "r²SCAN+rVV10": -0.03, "rev-vdW-DF2": 0.05, "r²SCAN+rVV10 with spin–orbit coupling": -0.03}, "below_the_conduction_band_eV": {"HSE06": 1.25, "screened hybrid": 1.48, "r²SCAN+rVV10": 1.05, "rev-vdW-DF2": 0.96, "r²SCAN+rVV10 with spin–orbit coupling": 1.01}}, {"transition": "(0/-1)", "from_the_vacuum_eV": {"HSE06": -4.57, "screened hybrid": -4.58, "r²SCAN+rVV10": -4.57, "rev-vdW-DF2": -4.56, "r²SCAN+rVV10 with spin–orbit coupling": -4.56}, "above_the_valence_band_eV": {"HSE06": 1.32, "screened hybrid": 1.59, "r²SCAN+rVV10": 1.12, "rev-vdW-DF2": 1.18, "r²SCAN+rVV10 with spin–orbit coupling": 1.11}, "below_the_conduction_band_eV": {"HSE06": 0.06, "screened hybrid": 0.32, "r²SCAN+rVV10": -0.1, "rev-vdW-DF2": -0.17, "r²SCAN+rVV10 with spin–orbit coupling": -0.13}}], "agreement_of_the_methods": "HSE06, r²SCAN+rVV10 and rev-vdW-DF2 agree on the sign of the formation energy from the elements, and span 0.04 eV, or 1% of the largest. HSE06, screened hybrid, r²SCAN+rVV10 and rev-vdW-DF2 agree on its charge at mid-gap. From the vacuum, the 4 functionals' (+1/0) levels span 0.06 eV, or 4% of HSE06's gap. From the vacuum, the 4 functionals' (0/-1) levels span 0.02 eV, or 1% of HSE06's gap.", "states": [{"charge": 1, "method": "HSE06", "net_spin_μB": 0, "structure": "One H lies 0.56 Å inwards from a site of S, with 3 W at 2.10 Å.", "Bader_charges_e": ["H -0.44"], "one_electron_levels_in_the_gap_eV": {"HSE06": ["0.97 (×2): empty, 63% on W, 27% on S, 10% on H"], "r²SCAN+rVV10 with spin–orbit coupling": ["0.49 (×2): empty", "0.60 (×2): empty"]}, "charge_correction_eV": 0.72, "nearest_atoms": ["H 0.00 0.00 0.93", "W 0.00 -1.86 -0.05", "W -1.61 0.93 -0.05", "W 1.61 0.93 -0.05", "S 0.00 0.00 -1.59", "S 1.62 -2.80 1.49", "S -1.61 2.80 1.49", "S 3.23 0.00 1.49", "S 1.62 2.80 1.49", "S -3.23 0.00 1.49", "S -1.61 -2.80 1.49"]}, {"charge": 0, "method": "HSE06", "net_spin_μB": 1, "structure": "One H lies 0.47 Å inwards and 0.59 Å sideways from a site of S, with 2 W at 1.92 Å. From it, that site's other neighbours are 1 W at 2.82 Å.", "largest_moments_μB": ["W 0.74"], "Bader_charges_e": ["H -0.42"], "one_electron_levels_in_the_gap_eV": {"HSE06": ["0.03: up, filled, 65% on W, 30% on S, 5% on H", "1.25: up, empty, 72% on W, 22% on S, 6% on H", "1.29: down, empty, 74% on W, 21% on S, 5% on H"], "r²SCAN+rVV10 with spin–orbit coupling": ["0.14: filled", "0.82: empty", "0.86: empty"]}, "nearest_atoms": ["H 0.00 0.00 1.02", "W -1.12 1.16 -0.03", "W 0.44 -1.56 -0.02", "W 2.23 1.29 -0.14", "S 0.54 0.31 -1.55", "S -2.75 0.26 1.51", "S -1.15 -2.52 1.51", "S 2.11 -2.48 1.50", "S -1.09 3.06 1.49", "S 3.77 0.32 1.46", "S 2.16 3.10 1.46", "W -2.77 -1.60 -0.04"]}, {"charge": -1, "method": "HSE06", "net_spin_μB": 2, "structure": "One H lies 0.56 Å inwards and 0.52 Å sideways from a site of S, with 2 W at 1.95 Å. From it, that site's other neighbours are 1 W at 2.70 Å.", "largest_moments_μB": ["W 0.78", "W 0.52", "W 0.51", "W -0.08", "W -0.05", "W -0.05"], "Bader_charges_e": ["H -0.39"], "one_electron_levels_in_the_gap_eV": {"HSE06": ["0.26: up, filled, 66% on W, 28% on S, 6% on H", "0.63: up, filled, 65% on W, 25% on S, 10% on H"], "r²SCAN+rVV10 with spin–orbit coupling": ["0.35: filled", "0.69: filled"]}, "charge_correction_eV": 0.72, "nearest_atoms": ["H 0.00 0.00 0.92", "W 0.42 -1.62 -0.07", "W -1.19 1.18 -0.08", "S 0.47 0.27 -1.58", "W 2.15 1.24 -0.13", "S -2.80 0.25 1.48", "S -1.19 -2.55 1.49", "S 2.05 -2.52 1.48", "S -1.16 3.04 1.48", "S 3.70 0.28 1.47", "S 2.09 3.06 1.47", "W -2.85 -1.65 -0.03"], "next_states_found": [{"higher_by_eV": {"HSE06": 0.06}, "net_spin_μB": 0, "structure": "One H lies 0.55 Å inwards and 0.59 Å sideways from a site of S, with 2 W at 1.93 and 1.95 Å. From it, that site's other neighbours are 1 W at 2.78 Å. Its moments are opposed (a broken-symmetry state), so this isn't a true gap between multiplets."}, {"higher_by_eV": {"HSE06": 0.18}, "net_spin_μB": 0, "structure": "One H lies 0.43 Å inwards and 0.66 Å sideways from a site of S, with 1 W at 1.75 Å. From it, that site's other neighbours are 2 W at 2.49 and 2.57 Å."}]}], "run_times": ["r²SCAN+rVV10 single point in our DFT code (48 atoms): 14 s on 4 vCPUs (AMD EPYC).", "r²SCAN+rVV10 rough relaxations of the search, up to eight in turn, in our DFT code, 20 runs (48 atoms): 62 to 1,064 s each on 4 vCPUs (AMD EPYC 9755).", "relaxations with a learned potential, and not DFT (48 atoms): 4 s on one shared H100.", "r²SCAN+rVV10 single point in our DFT code, 5 runs (108 atoms): 53 to 142 s each on 16 vCPUs (AMD EPYC 9755, Intel Xeon, Intel Xeon 6975P-C).", "r²SCAN+rVV10 relaxation in our DFT code, 7 runs (108 atoms): 92 to 270 s each on 16 vCPUs (AMD EPYC 9755, Intel Xeon 6975P-C).", "HSE06 single point in our DFT code (108 atoms): 418 s on 16 vCPUs (AMD EPYC 9755).", "HSE06 relaxation in our DFT code, 8 runs (108 atoms): 13 to 39 s each on one H100.", "HSE06 search for a lower electronic state in our DFT code, 3 runs (108 atoms): 42 to 51 s each on one H100.", "r²SCAN+rVV10 search for a lower electronic state in our DFT code, 4 runs (108 atoms): 410 to 1,013 s each on 16 vCPUs (AMD EPYC 9755, Intel Xeon 6975P-C).", "screened hybrid single point in our DFT code (108 atoms): 24 s on one H100.", "screened hybrid single point with a search for a lower electronic state in our DFT code, 3 runs (108 atoms): 45 to 105 s each on one H100.", "rev-vdW-DF2 single point in our DFT code (108 atoms): 26 s on 16 vCPUs (AMD EPYC).", "rev-vdW-DF2 relaxation with a search for a lower electronic state in our DFT code, 3 runs (108 atoms): 131 to 360 s each on 16 vCPUs (AMD EPYC 9755, Intel Xeon 6975P-C, Intel Xeon Platinum 8488C).", "r²SCAN+rVV10 spin–orbit single point in our DFT code (108 atoms): 14 s on one H100.", "r²SCAN+rVV10 spin–orbit single point with a search for a lower electronic state in our DFT code, 3 runs (108 atoms): 19 to 47 s each on one H100."]}